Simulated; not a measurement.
{"formula": "Hf4CoGe", "space_group": "P4/mcc", "property": "magnetocrystalline anisotropy and orbital moments", "method": {"name": "r²SCAN with spin–orbit coupling, in the projected form, by second variation, summed by tetrahedra", "program": "dft", "known_error": "On 20 ferromagnetic metals in our tests, given their measured structures and orders, it had the measured easy direction for 16 and the anisotropy constant within a factor of two for 10, but another order can reverse its sign. r²SCAN has no unique form for spins that can tilt. On 60 random magnets with small cells, in the DFT code but with smearing, older PAW data and coarser k-meshes, the spin–orbit part in its multicollinear form, which we trust less, differed from the projected form's by a median of 21%, and had the other sign for 6. In the projected form, second variation came within 10% of self-consistent runs for 56 of the 58 of those that had both."}, "notes": ["With so heavy an element, second variation can be a third off a self-consistent result.", "The anisotropy is for 0 K, and includes the dipolar energy. We haven't tested the orbital moments against measurements.", "The remaining notes are on the crystal's structure and ground state.", "r²SCAN puts the magnetic metals Cr, Fe and Co too low in energy beside many of their compounds, so one that has been made can seem unstable, most of all where that element is among its competing phases."], "caution": "The crystal's structure or ground state is in some doubt; see the notes after the results.", "structure": {"cell": {"a": 6.44, "c": 5.388}, "sites": [["Hf", "8m", 0.1508, 0.3241, 0], ["Co", "2a", 0, 0, 0.25], ["Ge", "2c", 0.5, 0.5, 0.25]], "relaxed_in": "r²SCAN", "starting_structure": "a calculated one from the Alexandria database"}, "values": {"anisotropy_constant_MJ_per_m3": 0.19, "anisotropy_energy_meV_per_magnetic_atom": 0.13, "easy_axis": "c", "direction_is_clear_of_the_k_point_error": false, "orbital_moments_μB": {"spins along c": {"Co": 0.0}, "spins along [110]": {"Co": 0.014}}}, "ground_state": {"method": "r²SCAN", "program": "dft", "energy_above_hull_meV_per_atom": 69, "magnetic_order": "ferromagnetic", "kind_of_order_is_decided_in_this_method": false}, "notes_on_the_results": {"notes": ["Spin–orbit coupling is added to the collinear state by second variation. In r²SCAN the spin moments within atomic spheres are Co 0.20 μB.", "The easy axis comes out as c. Spins at right angles to it, along [110], cost 0.132 meV per magnetic atom more, so K = 0.189 MJ/m³, to within about 0.193 from the k-points and how they are summed. K is too near its error, so which direction is easier isn't settled.", "In meV per magnetic atom, the energy along [110] less that along c is made of −0.138 from spin–orbit coupling in second variation with smearing, +0.270 from removing the smearing and +0.000 from the dipolar fields between the atoms (without a sample's shape). Half the change in each element's spin–orbit energy is Hf −0.172, Co −0.035, Ge −0.005. That splits what two elements cause together equally between them, and would add up to the first part if second order were exact. Here the shares add up to −0.212, which is far from it, so they are at best a rough guide to which element causes the anisotropy.", "Orbital moments are means over a site's atoms, projected on orthogonalised (Löwdin) atomic orbitals, in second variation, and positive where parallel to the atom's spin.", "The dipolar part is summed over the spin density of the run without spin–orbit coupling. It leaves out each atom's field on itself, taking an atom to be all the points that lie nearest to it.", "In its projected form, r²SCAN sees the spin density only along the direction that is being tested, so a tilt of the spins away from that direction has no exchange field.", "By the DFT code's own check, second variation's spin–orbit part may be off even in sign, through terms of higher order in the coupling or too coarse a k-mesh.", "The finest k-mesh has 6,048 points. The directions' energies are summed on it by tetrahedra, which have no smearing but converge more slowly with the k-mesh. The density, the spin and orbital moments and the elements' shares have a Gaussian smearing of 0.1 eV. The PAW data and the cutoff, of 561 eV, are the defaults of the DFT code.", "The remaining notes are on the crystal's structure and ground state.", "The magnetic order is undecided, since the lowest states are too close to rank with confidence. DFT often gives a metal weak moments that the real one lacks, so this one's may not be real."]}, "run_times": {"this_property": ["r²SCAN single point (12 atoms, 224 k-points, spin-polarised): 52 s on 8 vCPUs (Intel Xeon).", "NumPy and SciPy, dipolar sum over the spin density: 5 s on 8 vCPUs (Intel Xeon).", "r²SCAN single point with force-theorem magnetic anisotropy, continued from the converged state, 2 runs (12 atoms, 224 k-points, spin-polarised): 6.1 min (1,792-point k-mesh for the non-self-consistent bands) and 13 min (6,048-point k-mesh for the non-self-consistent bands) on 8 vCPUs (Intel Xeon).", "Together these used 2.7 vCPU-hours."]}}